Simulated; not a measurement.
{"formula": "Ag3AsSe3", "space_group": "R3c", "property": "relaxed structure and formation energy", "method": {"name": "r²SCAN", "program": "dft", "known_error": "On compounds other than oxides and halides in our tests, it missed measured formation enthalpies by 0.06 eV per atom and volumes by 1.6% on average. Its competing phases and elements may have used any of our builds. Put on one zero, their energies agreed within 0.13 meV per atom in nine of ten, but about one magnetic run in fifty ended in another state."}, "notes": ["A learned potential took the relaxation's first steps, and DFT finished it. No distortion of lower symmetry was looked for, except any that an order of spins or orbitals brings, so the crystal may be unstable against one.", "The hull is built from a list of measured and predicted phases of these elements, in the same method. Most of those were relaxed by a learned potential and then loosely by DFT, which in a few left the potential's cell as it was.", "In our tests the cohesive energies of 22 transition metals missed by 0.4 eV per atom on average, and a compound carries its elements' errors in proportion.", "The formation energy is relative to fcc Ag, black As (not its usual form) and trigonal Se.", "A real form can lie above another if it is made at high pressure or temperature. DFT can also misrank two forms, as r²SCAN puts rutile above anatase, and hcp Co above bcc.", "r²SCAN puts Cu's and Ag's filled d levels too high, so such a compound's gap is typically 0.6 to 1.1 eV too narrow, and can close."], "structure": {"cell": {"a": 11.389, "c": 8.957}, "sites": [["Ag", "18b", 0.0306, 0.4071, 0], ["As", "6a", 0, 0, 0.1219], ["Se", "18b", 0.2132, 0.4517, 0.6569]], "relaxed_in": "r²SCAN", "before_relaxation": {"source": "a measured one from the Crystallography Open Database", "space_group": "R3c", "cell": {"a": 11.299, "c": 8.759}, "sites": [["Ag", "18b", 0.0269, 0.4158, 0], ["As", "6a", 0, 0, 0.1053], ["Se", "18b", 0.2129, 0.4514, 0.6386]]}}, "values": {"formation_energy_eV_per_atom": -0.136, "energy_above_hull_meV_per_atom": 18, "cohesive_energy_eV_per_atom": 2.86, "band_gap_eV": 1.02, "gap_is_direct": false, "least_direct_gap_eV": 1.44, "density_g_per_cm3": 6.29, "volume_Å3_per_atom": 23.96, "magnetic_order": "none", "dimensions_of_bonding": 3, "is_polar": true, "nearest_neighbours_Å": {"As–Se": 2.43, "Ag–Se": 2.56}, "neighbours": {"Ag": "4 Se (3 at 2.56 to 2.84 and 1 at 3.43 Å) and 2 Ag at 3.24 Å [AgSe₄, with angles of 88 to 159°; 1 more Se at 3.60 Å]", "As": "3 Se at 2.43 Å [AsSe₃ trigonal pyramid]", "Se": "1 As at 2.43 Å and 4 Ag (3 at 2.56 to 2.84 and 1 at 3.43 Å)"}, "shortest_distances_of_other_pairs_Å": {"Ag–As": 3.74}, "lowest_mixture_of_other_formulas": [{"formula": "AgAsSe2", "space_group": "R-3", "share_of_atoms": 0.571, "formation_energy_eV_per_atom": -0.152, "structure_is_by_analogy": true}, {"formula": "Ag2Se", "space_group": "P2_12_12_1", "share_of_atoms": 0.429, "formation_energy_eV_per_atom": -0.132, "structure_is_from": "the Materials Project"}], "energy_above_that_mixture_meV_per_atom": 8}, "measured": ["Measured at an unlisted temperature: a = 11.299 Å and c = 8.759 Å (Kihara and Matsumoto, Zeitschrift für Kristallographie 177, 211, 1986; COD 8103405). The relaxed volume is 3.9% larger. In the measured cell, the relaxed fractional coordinates put every atom within 0.16 Å of its measured place.", "The measured enthalpy of formation is −0.151 eV per atom, at 298 K, by electromotive force measurements, taken here to be of the form with space group R3c (quoted by Babanly et al., Electromotive Force and Measurement in Several Systems, 2011).", "The measured standard entropy is 44.4 ± 1.1 J/(K·mol of atoms), at 298 K, from electromotive force measurements (Mashadiyeva, thesis, 2025).", "A measured enthalpy of formation is usually for about 298 K, and from the elements in their standard states. It includes zero-point motion and the heat that the compound and its elements take up from 0 K, which a calculated formation energy leaves out.", "Measured: formation enthalpy -102 kJ/mol (at 298 K, by electromotive force measurements).", "Measured: formation enthalpy -101.8 kJ/mol (powder, 298 K, EMF with solid electrolyte).", "Measured: volume 23.06 Å³/atom (diffraction)."], "notes_on_the_results": {"notes": ["Through its 4 Se, Ag shares edges with 2 Ag, and corners with 8 Ag (Ag–Se–Ag 74 to 127°) and 4 As. Through its 3 Se, As shares corners with 12 Ag.", "The crystal lies 18 meV per atom above another structure of this formula, in space group Pnma. That structure has a formation energy of −0.153 eV per atom and 23.6 Å³ per atom, and is listed with 84 atoms in its primitive cell. On its own mesh of k-points, that structure's gap is 1.3 eV in r²SCAN. The Materials Project or the COD lists a sample in that space group.", "The relaxed crystal is itself among the listed phases, one from the Materials Project, and the Materials Project or the COD lists a sample in its space group.", "No moments survive from a start with parallel spins.", "The band gap is indirect, from Γ to a point near k = (0, 0, 0.64). The least direct gap lies at a point near k = (0, 0, 0.27). Here k is in the reciprocal axes of the conventional cell."]}, "run_times": {"relaxation_and_ground_state": ["r²SCAN single point, 2 runs (14 atoms): 20 s (28 k-points, spin-polarised) and 26 s (5×5×5 k-mesh) on 4 vCPUs (AMD EPYC).", "r²SCAN relaxation (14 atoms, 28 k-points, 7 steps): 29 s on 4 vCPUs (AMD EPYC).", "r²SCAN single point with band energies, 3 runs (14 atoms, 28 k-points): from 15 s (bands at 7 k-points) to 33 s (bands at 40 k-points) on 4 vCPUs (AMD EPYC), summing to 78 s.", "Together these used 10 vCPU-minutes."]}}